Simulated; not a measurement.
{"formula": "Y2O2(CO3)", "space_group": "Ama2", "property": "refractive index and optical absorption", "method": {"name": "r²SCAN by independent particles, moved to HSE06's gap, without excitons, local fields, phonons or spin–orbit coupling", "program": "dft", "known_error": "In our tests on 54 crystals with direct gaps over 1.2 eV, it missed the refractive index measured below the gap by 3% on average, while Abbe numbers were about a quarter too high, and absorption near the edge was often only half the measured."}, "notes": ["The onsets share the error of HSE06's gap. In our tests on 19 crystals other than halides to which it gave over 6 eV, HSE06 missed the measured gap, mostly an edge of absorption, by 0.65 eV on average, and was usually too narrow.", "Coordinates of k are in the reciprocal axes of the conventional cell.", "The remaining notes are on the crystal's structure and ground state.", "The gap in r²SCAN is typically 20 to 30% too narrow, by our tests."], "caution": "The crystal's structure or ground state is in some doubt; see the notes after the results.", "values": {"refractive_index_at_long_wavelengths": 1.83, "electronic_permittivity": 3.34, "refractive_index_at_589_nm": 1.85, "refractive_index_at_589_nm_by_polarisation": {"along a": 1.88, "along b": 1.81, "along c": 1.86}, "birefringence_at_long_wavelengths": 0.067, "birefringence_at_589_nm": 0.069, "abbe_number": 53, "onset_of_direct_absorption_at_1_per_μm_eV": 6.51, "onset_above_band_gap_eV": 0.35, "onset_of_direct_absorption_at_10_per_μm_eV": 7.22, "direct_absorption_at_589_nm_per_μm": 0, "efficiency_of_an_ideal_solar_cell_0.5_μm_thick_by_direct_absorption_percent": 0.0}, "structure": {"cell": {"a": 15.093, "b": 6.591, "c": 3.899}, "sites": [["Y", "8c", 0.0933, 0.1672, 0], ["C", "4b", 0.25, 0.0359, 0.3851], ["O", "4b", 0.25, 0.1265, 0.0981], ["O", "8c", 0.0575, 0.3315, 0.5021], ["O", "8c", 0.1744, 0.4929, 0.0208]], "relaxed_in": "r²SCAN", "starting_structure": "a calculated one from the Open Quantum Materials Database"}, "ground_state": {"method": "r²SCAN", "program": "dft", "energy_above_hull_meV_per_atom": 34, "magnetic_order": "none"}, "notes_on_the_results": {"notes": ["Every transition is moved up by 1.17 eV, which makes the least direct gap 6.17 eV, as in HSE06. That is also its band gap.", "The transition across r²SCAN's least direct gap, at a point near k = (0, 0, 0.67), is forbidden or nearly so: its Kane energy 2|p|²/m is under 0.01 eV. The first transition at that point whose mean Kane energy is 1 eV or more lies 1.53 eV higher.", "Direct absorption that is under 1 per μm, but can still matter in a thick piece, begins at the least direct gap of 6.17 eV.", "Some polarisation reaches 1 per μm at 6.49 eV, and at 6.88 eV all of them do, a spread of 0.39 eV. By axis, it is first reached at 6.49 eV along a, 6.87 eV along b and 6.88 eV along c.", "Up to 13 eV, the mean ε₂, smoothed by 0.1 eV, has peaks of 5.1 at 8.7 eV and 5.7 at 10.2 eV.", "The remaining notes are on the crystal's structure and ground state.", "The crystal lies 34 meV per atom above another structure of this formula, one built by analogy with a form of La₂CO₅, in space group C2/c."]}, "run_times": {"this_property": ["HSE06 single point with band energies (16 atoms, 30 k-points, bands at 7 k-points): 15 s on 16 vCPUs (AMD EPYC).", "r²SCAN single point with independent-particle optics (16 atoms, 96 k-points, 48-point k-mesh for the optics, 121 bands, k·p interpolation between the k-points): 63 s on 4 vCPUs (AMD EPYC).", "r²SCAN single point with independent-particle optics (16 atoms, 96 k-points, 1 k-point for the optics, 49 empty bands): 28 s on 4 vCPUs (AMD EPYC).", "Together these used 10 vCPU-minutes."]}}